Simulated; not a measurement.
{"formula": "CuCl", "space_group": "F-43m", "property": "the optical frequencies, with the atoms that move in each", "method": {"name": "lattice dynamics at Γ, starting from the crystal as relaxed in revPBE+D3", "program": "our DFT code", "run_in": "revPBE+D3", "as_run": ["Our DFT code calculated the vibrations at Γ by perturbation theory in revPBE+D3, for the relaxed crystal."], "in_general": "The harmonic frequencies at the zone centre of the primitive cell are calculated in the ground state's own method and magnetic order, for a metal or an insulator. They leave out the longitudinal shift, anharmonicity and the rest of the zone, so they can't show that a crystal is stable. Against 15 or more crystals' measurements, r²SCAN's and HSE06's highest frequency was typically 2 or 3% off, more if soft. Our DFT code gives the force constants, or VASP the forces on displaced atoms, from which our own scripts take them. The scripts impose the crystal's symmetry and the acoustic sum rule, and find the modes."}, "notes": ["Our DFT code calculated the vibrations at Γ by perturbation theory in revPBE+D3, for the relaxed crystal."], "values": {"lowest_optical_vibration_at_Γ_in_cm⁻¹": 170, "highest_vibration_at_Γ_without_the_longitudinal_shift_in_cm⁻¹": 170}, "structure": {"cell": {"a": 5.318}, "sites": [["Cu", "4a", 0, 0, 0], ["Cl", "4c", 0.25, 0.25, 0.25]], "relaxed_in": "revPBE+D3", "starting_structure": "a measured one from the Crystallography Open Database"}, "notes_on_the_results": {"notes": ["Optical vibrations at Γ in cm⁻¹: 170 (×3). Its kinetic energy is 64% Cl and 36% Cu. In a polar crystal these are the transverse frequencies.", "Each element's frequency in cm⁻¹, if one of its atoms moved in every primitive cell, all in step, with the other atoms held, as a root mean square over sites and directions: Cu 102 and Cl 136. That leaves out the forces between an atom and its own copies, the nearest 3.8 Å away, so an atom that moved alone could be far faster. The root mean square of all the frequencies at Γ, with the three acoustic ones as zero, is 120 cm⁻¹."]}, "run_times": {"this_calculation": ["Our DFT code, revPBE+D3 DFPT Γ-point phonons with their ground state (2 atoms, 1,024 k-points): 25 s on 4 vCPUs (Intel Xeon)."]}}